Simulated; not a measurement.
{"material": "amorphous SiO₂/largely crystalline HfO₂ with an oxide layer of 75% B and 25% Zr", "family": "dipole layers between amorphous silica and largely crystalline hafnia", "design": {"dopant": "B", "codopant": "Zr", "share": 25}, "added_cations_1e14_per_cm2": {"B": 5.44, "Zr": 1.81}, "method": "Learned potentials made this structure. NEP89 quenched the two films, and PET-MAD relaxed them, and then, with every mass set to 25 u, melted the middle of the stack at 5000 K, held it at 3200 K for 4.5 ps, cooled it to 1400 K in 9 ps and then to 100 K, and relaxed it. r²SCAN at 500 eV (PAW, Γ point, dipole correction) then relaxed it for up to 12 steps, towards 0.12 eV/Å. Atoms tagged 0 stayed where the potentials put them, and those tagged 2 moved as one body. The undoped stacks' and crystalline oxides' values were calculated beforehand in the DFT code, with the same PAW files. A threshold shift is the vacuum step of a blank, which is the same stack with a layer of HfO₂, less this stack's.", "check_against_measurements": "This method missed its check: for six elements, differences between mean shifts were 0.32 V off, where 0.25 was allowed and predicting no change gives 0.44. That supports a large change's direction, and not its size. The other quantities are unchecked. No measured shift was compared for B. No measured shift was compared for Zr.", "limits": "There is no silicon channel, gate metal or fixed charge, and the layer was put at the interface by hand. The potentials have no explicit long-range electrostatics. PET-MAD's energies favour large dipoles more than r²SCAN's do, so it probably exaggerates differences between layers. The slab's free faces can set its gap. The melt's height is fixed by an assumed volume for each oxide, which the added thickness mostly repeats.", "note": "This is one small glass. Its step scatters from glass to glass by 0.6 to 1.2 V, depending on the layer, so only the mean of many is a prediction. A state's shares are as the DFT code divides it among the atoms, and another division would give other shares.", "zero_of_the_shifts": "The blank only adds HfO₂ to HfO₂, which should shift nothing, yet its vacuum step lies 0.26 ± 0.05 V from that of the stack with no layer, for an unknown cause. So the zero of these shifts is unsure by about that much, and those from the blank were mostly more negative than the measured ones. This layer's mean shift is negative from the blank and positive from the stack with no layer, so the calculation doesn't show which way it moves a threshold.", "threshold_shift_of_all_cells_V": {"mean": -0.006, "standard_error": 0.083, "cells": 126, "mean_from_the_stack_with_no_layer": 0.252}, "r2SCAN": {"vacuum_step_hafnia_less_silica_eV": -2.31, "slab_gap_eV": 3.856, "highest_filled_state_shares": {"O": 0.94, "Si": 0.01, "Hf": 0.01, "B": 0.04, "Zr": 0.0}, "lowest_empty_state_shares": {"O": 0.41, "Si": 0.0, "Hf": 0.57, "B": 0.0, "Zr": 0.02}, "threshold_shift_V": 1.015, "largest_force_left_eV_per_angstrom": 0.057, "dopants": {"B": {"effective_coordination_number": 3.09, "oxygen_bond_angstrom": 1.387, "share_of_its_oxygens_on_Si": 0.31, "share_of_its_oxygens_on_Hf": 0.62}, "Zr": {"effective_coordination_number": 5.0, "oxygen_bond_angstrom": 2.064, "share_of_its_oxygens_on_Si": 0.18, "share_of_its_oxygens_on_Hf": 0.82}}, "Si_O_Si_bridges": 40, "oxygens_on_one_Si": 16, "O_O_bonds": 0}, "structure_from_the_learned_potentials": {"cell_angstrom": [10.5, 10.5, 29.0], "elements": "O O Si O O O O Si O O O Si O O O Si O Si Si O O O O O O O Si O Si Si O O O Si O O Si O Si O Si O O O O Si O O Si O Si O O O O Si O O Si O O Si Si O O Si Si O Si Si O O O O Hf O O O O O O O O O Hf Hf O Hf Hf O O Hf O Hf O O O Hf O Hf Hf O O O O O O Hf Hf O O O Hf Hf O O Hf O Hf O O Hf O O O Hf O O O O Hf Hf O Hf O O O Hf O O O O Hf Hf O B B O Zr O B O B B O O O O O O Zr O B O O", "tags": "100010011000011001001011001001101010111110011001111100111000010011110011221211122212221211122112112121212221221112121211222212211112221121112121111111111111111111111", "positions_angstrom": [[6.426, 9.049, 9.998], [10.329, 9.98, 5.568], [3.38, 1.358, 6.272], [6.757, 5.049, 8.465], [0.766, 9.385, 10.054], [6.169, 8.656, 5.768], [4.841, 9.188, 7.95], [3.516, 0.334, 11.363], [4.204, 5.623, 12.834], [3.032, 5.545, 5.343], [8.821, 7.913, 5.644], [7.364, 7.682, 6.312], [7.902, 3.769, 6.496], [8.329, 7.357, 10.501], [3.408, 1.758, 10.56], [0.332, 0.782, 6.387], [10.494, 8.426, 7.677], [4.317, 2.037, 9.222], [10.331, 9.633, 8.766], [9.469, 2.91, 8.492], [8.401, 1.793, 11.578], [4.723, 3.605, 9.092], [5.207, 5.922, 10.436], [5.576, 0.975, 9.278], [10.488, 4.592, 6.788], [1.016, 7.548, 5.378], [10.233, 3.468, 9.81], [3.54, 8.05, 6.006], [9.413, 3.357, 6.932], [5.293, 6.461, 11.988], [4.507, 8.562, 18.106], [0.295, 0.471, 7.99], [9.135, 4.174, 10.819], [10.304, 8.426, 6.046], [5.002, 8.011, 12.301], [1.853, 0.997, 5.951], [0.84, 9.435, 11.673], [6.866, 6.219, 12.394], [0.289, 3.83, 17.08], [8.564, 5.141, 15.55], [10.007, 1.648, 11.969], [9.912, 2.078, 6.064], [6.963, 6.157, 6.008], [6.573, 3.689, 10.84], [0.838, 4.549, 9.273], [3.625, 4.202, 6.109], [1.872, 6.428, 7.509], [2.25, 10.134, 12.118], [7.771, 8.418, 9.397], [3.897, 9.728, 10.242], [5.825, 4.607, 9.723], [10.311, 2.734, 13.133], [3.558, 1.579, 7.878], [3.666, 2.724, 5.42], [3.582, 1.857, 19.514], [5.217, 9.873, 9.346], [1.284, 3.033, 18.121], [4.324, 0.111, 5.804], [2.386, 6.914, 6.025], [5.187, 4.408, 6.477], [7.48, 7.823, 7.911], [8.22, 7.054, 12.11], [4.714, 9.126, 6.349], [2.556, 3.998, 7.333], [4.58, 0.404, 12.563], [7.942, 3.349, 11.588], [4.954, 5.273, 17.069], [0.325, 2.198, 10.637], [6.7, 4.818, 6.854], [1.29, 4.928, 7.745], [9.494, 6.182, 12.697], [8.795, 9.663, 9.235], [6.421, 5.739, 23.592], [1.171, 8.493, 21.832], [2.974, 5.67, 14.32], [1.163, 5.766, 21.64], [6.356, 5.611, 16.331], [6.034, 9.505, 14.956], [6.973, 1.86, 19.071], [4.675, 8.495, 21.82], [4.674, 0.52, 21.635], [6.421, 0.489, 23.588], [6.616, 7.287, 19.822], [2.919, 5.741, 23.586], [9.924, 9.613, 22.129], [8.169, 1.776, 23.225], [2.854, 4.375, 20.027], [8.17, 7.025, 23.222], [1.26, 1.727, 19.564], [9.654, 1.832, 19.664], [10.233, 7.143, 19.492], [4.671, 1.778, 23.219], [4.67, 3.244, 21.83], [4.645, 3.628, 19.362], [8.024, 10.232, 17.541], [9.921, 8.178, 23.657], [4.438, 1.648, 15.183], [8.204, 0.236, 19.412], [6.419, 8.18, 23.644], [4.615, 7.41, 19.743], [4.671, 7.03, 23.214], [4.883, 0.651, 17.29], [6.419, 2.93, 23.653], [0.575, 3.788, 15.503], [1.167, 3.241, 21.829], [9.918, 5.736, 23.592], [8.177, 8.49, 21.832], [7.454, 0.135, 15.7], [9.916, 4.36, 22.122], [9.918, 2.928, 23.65], [3.756, 6.08, 16.296], [9.853, 9.626, 20.03], [8.352, 6.417, 19.662], [2.917, 4.361, 22.122], [1.344, 0.182, 18.529], [2.924, 8.18, 23.643], [3.234, 8.209, 16.539], [9.924, 0.488, 23.601], [9.865, 4.448, 14.103], [4.751, 5.74, 18.637], [2.918, 2.929, 23.649], [2.924, 9.612, 22.118], [8.176, 0.514, 21.644], [4.672, 5.765, 21.637], [2.485, 7.072, 19.577], [1.169, 1.776, 23.221], [2.925, 0.488, 23.586], [7.489, 1.988, 14.907], [6.344, 9.905, 19.996], [8.06, 5.4, 17.952], [8.333, 3.301, 19.058], [6.421, 4.361, 22.124], [8.167, 3.237, 21.829], [1.168, 7.027, 23.221], [9.747, 4.612, 20.014], [6.531, 4.251, 20.016], [8.168, 5.764, 21.64], [1.172, 5.562, 19.424], [3.5, 10.058, 15.673], [3.125, 9.502, 20.042], [1.166, 0.518, 21.64], [1.51, 8.281, 17.329], [6.427, 9.613, 22.118], [4.63, 0.138, 19.202], [10.177, 7.852, 14.321], [6.983, 2.965, 14.142], [4.517, 2.937, 14.732], [4.814, 3.684, 17.381], [1.143, 8.784, 19.22], [7.844, 3.705, 13.222], [9.133, 8.683, 14.045], [1.007, 5.893, 13.747], [7.714, 5.375, 16.564], [0.177, 7.058, 13.242], [8.904, 9.768, 14.814], [5.693, 3.374, 14.13], [0.73, 7.917, 12.218], [8.277, 8.429, 12.971], [10.275, 0.065, 12.213], [0.612, 5.354, 17.565], [4.53, 9.289, 13.732], [3.483, 3.8, 14.769], [4.236, 0.662, 16.094], [3.268, 7.751, 14.532], [9.31, 3.199, 17.363]]}, "structure_after_r2SCAN": {"cell_angstrom": [10.5, 10.5, 29.0], "elements": "O O Si O O O O Si O O O Si O O O Si O Si Si O O O O O O O Si O Si Si O O O Si O O Si O Si O Si O O O O Si O O Si O Si O O O O Si O O Si O O Si Si O O Si Si O Si Si O O O O Hf O O O O O O O O O Hf Hf O Hf Hf O O Hf O Hf O O O Hf O Hf Hf O O O O O O Hf Hf O O O Hf Hf O O Hf O Hf O O Hf O O O Hf O O O O Hf Hf O Hf O O O Hf O O O O Hf Hf O B B O Zr O B O B B O O O O O O Zr O B O O", "tags": "100010011000011001001011001001101010111110011001111100111000010011110011221211122212221211122112112121212221221112121211222212211112221121112121111111111111111111111", "positions_angstrom": [[6.427, 9.076, 9.987], [10.329, 9.98, 5.568], [3.38, 1.358, 6.272], [6.757, 5.049, 8.465], [0.78, 9.424, 10.046], [6.169, 8.656, 5.768], [4.841, 9.188, 7.95], [3.514, 0.391, 11.339], [4.179, 5.744, 12.774], [3.032, 5.545, 5.343], [8.821, 7.913, 5.644], [7.364, 7.682, 6.312], [7.902, 3.769, 6.496], [8.327, 7.38, 10.474], [3.376, 1.797, 10.529], [0.332, 0.782, 6.387], [10.494, 8.426, 7.677], [4.312, 2.049, 9.209], [10.331, 9.633, 8.766], [9.469, 2.91, 8.492], [8.4, 1.833, 11.597], [4.723, 3.605, 9.092], [5.217, 5.96, 10.398], [5.574, 0.995, 9.279], [10.488, 4.592, 6.788], [1.016, 7.548, 5.378], [10.231, 3.488, 9.799], [3.54, 8.05, 6.006], [9.413, 3.357, 6.932], [5.305, 6.536, 11.935], [4.585, 8.758, 17.999], [0.295, 0.471, 7.99], [9.133, 4.206, 10.802], [10.304, 8.426, 6.046], [5.057, 8.098, 12.242], [1.853, 0.997, 5.951], [0.862, 9.494, 11.66], [6.863, 6.274, 12.377], [0.35, 4.015, 16.997], [8.594, 5.256, 15.465], [10.011, 1.692, 11.972], [9.912, 2.078, 6.064], [6.963, 6.157, 6.008], [6.566, 3.718, 10.84], [0.838, 4.564, 9.273], [3.625, 4.202, 6.109], [1.872, 6.428, 7.509], [2.273, 10.185, 12.12], [7.766, 8.443, 9.378], [3.893, 9.768, 10.236], [5.818, 4.62, 9.712], [10.318, 2.786, 13.126], [3.558, 1.579, 7.878], [3.666, 2.724, 5.42], [3.673, 2.058, 19.429], [5.215, 9.892, 9.336], [1.345, 3.279, 18.09], [4.324, 0.111, 5.804], [2.386, 6.914, 6.025], [5.187, 4.408, 6.477], [7.48, 7.823, 7.911], [8.214, 7.11, 12.08], [4.714, 9.126, 6.349], [2.556, 3.998, 7.333], [4.612, 0.501, 12.51], [7.942, 3.387, 11.571], [5.016, 5.476, 16.988], [0.323, 2.232, 10.64], [6.7, 4.818, 6.854], [1.29, 4.928, 7.745], [9.496, 6.256, 12.667], [8.796, 9.682, 9.229], [6.511, 5.946, 23.495], [1.261, 8.7, 21.735], [2.978, 5.836, 14.268], [1.253, 5.973, 21.543], [6.407, 5.834, 16.241], [6.091, 9.629, 14.902], [7.045, 2.04, 18.98], [4.765, 8.702, 21.723], [4.764, 0.727, 21.538], [6.511, 0.696, 23.491], [6.712, 7.486, 19.73], [3.009, 5.948, 23.489], [10.014, 9.82, 22.032], [8.259, 1.983, 23.128], [2.939, 4.576, 19.936], [8.26, 7.232, 23.125], [1.339, 1.935, 19.502], [9.733, 2.019, 19.587], [10.312, 7.333, 19.396], [4.761, 1.985, 23.122], [4.76, 3.451, 21.732], [4.729, 3.83, 19.273], [8.101, 10.373, 17.464], [10.011, 8.385, 23.56], [4.379, 1.829, 15.109], [8.278, 0.414, 19.315], [6.509, 8.388, 23.547], [4.705, 7.627, 19.642], [4.761, 7.237, 23.116], [4.959, 0.847, 17.187], [6.509, 3.137, 23.556], [0.637, 3.918, 15.43], [1.257, 3.448, 21.732], [10.008, 5.943, 23.495], [8.267, 8.697, 21.734], [7.501, 0.268, 15.634], [10.006, 4.567, 22.025], [10.008, 3.135, 23.552], [3.797, 6.266, 16.242], [9.93, 9.822, 19.939], [8.433, 6.595, 19.548], [3.007, 4.568, 22.025], [1.449, 0.393, 18.48], [3.014, 8.387, 23.546], [3.284, 8.384, 16.458], [10.014, 0.695, 23.504], [9.888, 4.536, 14.035], [4.829, 5.945, 18.557], [3.008, 3.136, 23.552], [3.014, 9.82, 22.021], [8.266, 0.721, 21.547], [4.762, 5.972, 21.539], [2.559, 7.263, 19.459], [1.259, 1.984, 23.124], [3.015, 0.696, 23.489], [7.469, 2.133, 14.908], [6.416, 10.089, 19.902], [8.108, 5.564, 17.854], [8.41, 3.474, 18.984], [6.511, 4.569, 22.026], [8.257, 3.444, 21.732], [1.258, 7.234, 23.124], [9.822, 4.806, 19.922], [6.618, 4.454, 19.93], [8.258, 5.972, 21.543], [1.254, 5.74, 19.303], [3.57, 10.206, 15.605], [3.234, 9.687, 19.951], [1.256, 0.725, 21.543], [1.564, 8.488, 17.248], [6.517, 9.82, 22.021], [4.716, 0.339, 19.095], [10.171, 7.956, 14.277], [6.978, 3.1, 14.117], [4.517, 3.12, 14.695], [4.902, 3.886, 17.298], [1.22, 8.972, 19.129], [7.855, 3.786, 13.193], [9.136, 8.787, 13.976], [1.01, 5.997, 13.717], [7.756, 5.538, 16.473], [0.179, 7.143, 13.214], [8.924, 9.908, 14.707], [5.697, 3.534, 14.091], [0.752, 7.98, 12.196], [8.272, 8.5, 12.918], [10.295, 0.113, 12.206], [0.651, 5.558, 17.452], [4.593, 9.389, 13.659], [3.499, 3.996, 14.766], [4.276, 0.833, 16.007], [3.288, 7.903, 14.457], [9.382, 3.372, 17.294]]}, "run_times": ["melt and quench of 2 cells with the learned potential PET-MAD, 64 runs (165 atoms): 2,003 to 8,393 s each on 4 vCPUs (AMD EPYC, Intel Xeon).", "r²SCAN relaxation, 128 runs (165 atoms): 113 to 844 s each on 16 vCPUs (AMD EPYC, Intel Xeon).", "HSE06 single point, 4 runs (165 atoms): 447 to 680 s each on 16 vCPUs (AMD EPYC, Intel Xeon)."]}